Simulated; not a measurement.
{"formula": "CoRhS4", "space_group": "P2_1/c", "property": "orbital make-up of the electronic states", "method": {"name": "r²SCAN, with Löwdin's projections of the states", "program": "our DFT code", "known_error": "In our tests on 61 crystals, our DFT code and VASP agreed within 0.05 eV on a centre and 1 point on a share nine times in ten, but another choice of orbitals often changes a share by 10 to 60% of itself, and typically moves a centre by 0.1 eV, or by 0.3 for an early metal's d and 0.7 for a metal's p."}, "notes": ["Our DFT code projects the states on free atoms' orbitals, made orthogonal by Löwdin's method, and our own script averages over energy, so counts and shares are approximate.", "A shell's centre is the mean energy of the middle 80% of its filled states, over all its element's atoms, and its marks are the means around their 10% and 90% points. Its count includes its share of the bonds, so a formally empty shell has one too.", "Energies are from the Fermi level, and states are counted down to −12 eV, or −17 for S 3p. A shell may have gaps between its marks, so its centre is a mean and needn't be a level. Weight in a distant band can pull a mark far out, and the centre too.", "Densities of states are of both spins, and are converged to about 5%, except beside narrow peaks and in dips. Those at the Fermi level are averaged over about 0.1 eV, so beside a steep edge they take in its tail.", "The rest of the states lies in shells that aren't named, such as most elements' outer s, or in no orbital, as between the atoms. Most metals' empty p shells aren't projected on, so their neighbours' counts and shares take in part of that weight.", "The remaining notes are on the crystal's structure and ground state.", "Without a U, r²SCAN can turn an insulating sulfide or selenide with moments into a metal, as r²SCAN did GaV₄S₈ in our tests, though most such metals had no gap in HSE06 either.", "r²SCAN can give a metal moments that are too large, or that the real one lacks, and can choose the wrong order."], "values": {"filled_shells": {"Co 3d": {"electrons_per_atom": 7.7, "centre_eV": -2.25, "lower_mark_eV": -5.0, "upper_mark_eV": -1.1}, "Rh 4d": {"electrons_per_atom": 7.9, "centre_eV": -4.0, "lower_mark_eV": -7.0, "upper_mark_eV": -2.4}, "S 3p": {"electrons_per_atom": 4.2, "centre_eV": -5.68, "lower_mark_eV": -8.5, "upper_mark_eV": -2.5}}, "states_at_the_fermi_level_per_eV_per_atom": 0.23, "mean_states_per_eV_per_atom_in_ranges_from_the_fermi_level": {"−1.5 to 0 eV": 0.42, "−0.3 to 0 eV": 0.12, "0 to 0.3 eV": 0.55, "0 to 1.5 eV": 0.51}, "shares_at_the_fermi_level_percent": {"S 3p": 41, "Rh 4d": 38, "Co 3d": 11, "the rest": 10}, "states_at_the_fermi_level_per_eV_per_atom_of_its_element": {"Co 3d": 0.16, "Rh 4d": 0.53, "S 3p": 0.14}}, "structure": {"cell": {"a": 5.673, "b": 5.636, "c": 5.643, "beta": 90.05}, "sites": [["Co", "2a", 0, 0, 0], ["Rh", "2d", 0.5, 0, 0.5], ["S", "4e", 0.103, 0.1089, 0.6099], ["S", "4e", 0.3878, 0.6071, 0.6069]], "relaxed_in": "r²SCAN", "starting_structure": "a calculated one from the Materials Project"}, "ground_state": {"method": "r²SCAN", "program": "our DFT code", "energy_above_hull_meV_per_atom": 6, "magnetic_order": "ferromagnetic"}, "notes_on_the_results": {"notes": ["Within 1.5 eV of the Fermi level the density of states, per eV and atom and averaged over about 0.1 eV, is highest (1.06) at −1.25 eV. It stays above half of that from −1.73 to −1.07 eV, which reaches beyond those 1.5 eV. Within 1.5 eV of the Fermi level it is lowest (0.083) at −0.25 eV."]}, "run_times": {"this_property": ["Our DFT code, r²SCAN single point with density of states (12 atoms, 294 k-points, 12×12×12 k-mesh for the density of states, spin-polarised): 81 s on 16 vCPUs (AMD EPYC)."]}}